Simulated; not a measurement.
{"formula": "C12H9Cl2N5OZn2", "space_group": "C2/c", "property": "spin–orbit splittings at the band edges", "method": {"name": "r²SCAN with spin–orbit coupling", "program": "dft", "known_error": "In our tests on 11 semiconductors with no atom heavier than tellurium, r²SCAN's split-off energies were typically 5% under the measured ones (in Carrier and Wei, arXiv:cond-mat/0403409), while its gaps are usually too narrow, and its spin splittings have had only one test against measurement (Sakano et al., arXiv:1205.3005)."}, "notes": ["The bands, and so the gap, were made self-consistent with spin–orbit coupling, with no atom moved.", "The crystal has an inversion, which with time reversal keeps every level twofold, so no band's spins are split.", "Coordinates of k are in the reciprocal axes of the conventional cell.", "The remaining notes are on the crystal's structure and ground state.", "The gap in r²SCAN+rVV10 is typically 20 to 30% too narrow, by our tests."], "values": {"r²SCAN_gap_without_the_coupling_eV": 3.41, "r²SCAN_gap_with_the_coupling_eV": 3.41, "valence_top_at": "near k = (0.5, 0, 0.08)", "conduction_bottom_at": "zone-boundary point k = (0.5, 0.5, 0)", "valence_spin_splitting_meV": 0, "valence_spin_splitting_coefficient_α_eV_Å": 0, "conduction_spin_splitting_meV": 0, "conduction_spin_splitting_coefficient_α_eV_Å": 0}, "structure": {"cell": {"a": 12.065, "b": 7.774, "c": 15.527, "beta": 104.2}, "sites": [["Zn", "8f", 0.0526, 0.1615, 0.1641], ["C", "8f", 0.0128, 0.2067, 0.5304], ["C", "8f", 0.0259, 0.2328, 0.6903], ["C", "8f", 0.0621, 0.2845, 0.6112], ["C", "8f", 0.1246, 0.3645, 0.4581], ["C", "8f", 0.1443, 0.4118, 0.6134], ["C", "8f", 0.1756, 0.4515, 0.5356], ["O", "4e", 0, 0.2948, 0.25], ["N", "4e", 0, 0.6597, 0.25], ["N", "8f", 0.016, 0.0677, 0.711], ["N", "8f", 0.0436, 0.245, 0.4556], ["H", "4e", 0, 0.421, 0.25], ["H", "8f", 0.0567, 0.1156, 0.9756], ["H", "8f", 0.1466, 0.3923, 0.3959], ["H", "8f", 0.1832, 0.4766, 0.6754], ["H", "8f", 0.2376, 0.4486, 0.0341], ["Cl", "8f", 0.2288, 0.1545, 0.1461]], "relaxed_in": "r²SCAN+rVV10", "starting_structure": "a measured one from the Crystallography Open Database"}, "ground_state": {"method": "r²SCAN+rVV10", "program": "dft", "energy_above_hull_meV_per_atom": 196, "magnetic_order": "none"}, "notes_on_the_results": {"notes": ["Without the coupling, neither edge is a threefold level that lies clear of the other bands, so no split-off energy is given."]}, "run_times": {"this_property": ["r²SCAN single point, 2 runs (62 atoms): 8 s (18 k-points) and 18 s (60 k-points) on 16 vCPUs (AMD EPYC).", "r²SCAN single point with band energies, 2 runs (62 atoms, 18 k-points): 17 s (bands at 31 k-points) and 23 s (bands at 52 k-points) on 16 vCPUs (AMD EPYC).", "r²SCAN+SOC single point with band energies (62 atoms, 18 k-points, with a search for the band edges over many further k-points): 39 s on 16 vCPUs (AMD EPYC).", "Together these used 28 vCPU-minutes."]}}